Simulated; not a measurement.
{"material": "amorphous Si₀.₇Ca₀.₃O₁.₇ on 4H-SiC", "family": "amorphous insulators on GaN and silicon carbide", "design": {"channel": "4H-SiC", "host": "Si", "guest": "Ca", "share": 0.3, "nitrogen": 0}, "what": "one periodic stack of amorphous Si₀.₇Ca₀.₃O₁.₇ and 4H-SiC(0001), with two interfaces", "formula": "Ca12C120H24O80Si148", "method": "Quenched from the melt with the learned potential PET-MAD, and partly relaxed in r²SCAN with the channel's inner planes held. The barriers use this stack's line-up, HSE06 edges for the channel, and dielectric-dependent PBE0 edges for the vibrating glass. The channel is two mirrored halves, whose backs are capped with hydrogen and face each other across a gap.", "check_against_measurements": {"summary": "Barriers for holes were compared with 18 photoemission values from three groups, mostly of simple oxides on GaN. A change of insulator within one group's values was 0.63 eV off, against 1.03 eV for predicting no change, but among the metal oxides alone it was hardly better than predicting no change. Barriers for electrons failed the same check (1.6 eV off, no better than no change), and oxynitrides, the interface's own dipole and the other properties are unchecked.", "properties": {"barrier for holes": {"bar": "missed, with an error in a change of 0.63 eV, where 0.5 was allowed and predicting no change gives 1.03", "least_change_taken_as_resolved": "0.65 eV"}}, "failed": {"barrier for electrons": "an error in a change of 1.63 eV, against a bar of 0.50 and 1.60 for predicting no change"}}, "known_limit": "Against 12 measured cases on GaN and SiC, ten of this method's conduction edges were within about 0.8 eV, as often high as low. MgO's was about 3 eV too low, and that of an oxide of Al and Ti 1.5 eV too high. So a change in the barrier for electrons between insulators was no better than predicting none.", "caveats": ["By our own rule, a cell is partly crystallised if its cations' strongest Bragg peak is over half a perfect crystal's. Glassy ones have 0.15 to 0.4 of it, and some lie between.", "The hybrid's gaps of these glasses can miss those of real films by about 2 eV either way. Silica's is 9.9 eV against a measured 8.9 (Afanas'ev and Stesmans, 2000), and MgO's barriers on GaN are 2.3 eV for holes and 0.1 for electrons, against a measured 1.2 and 2.8 (Supardan and colleagues, 2019)."], "against_photoemission": "This very pair wasn't compared. In the check's SiO₂ on 4H-SiC, the insulator's conduction edge over the channel's valence edge is 0.13 eV above one group's measured value, and the barrier for holes is 0.88 eV above one group's measured value. This design may miss by another amount.", "quench_ps": 13.8, "partly_crystallised": false, "strongest_bragg_peak_of_the_cations": 0.202, "barriers_ev": {"electrons": 1.808, "holes": 3.279}, "r2scan_gap_at_one_k_point_ev": 2.687, "largest_force_left_ev_angstrom": 0.048, "structure_from_learned_potential": {"lattice_angstrom": [[9.228, 5.328, 0.0], [-9.228, 5.328, 0.0], [0.0, 0.0, 46.539]], "sites_fractional": [["Si", 0.0018, 0.5026, 0.5877], ["Si", 0.1688, 0.8355, 0.5875], ["Si", 0.9984, 0.0094, 0.5915], ["Si", 0.1611, 0.3301, 0.589], ["Si", 0.331, 0.6644, 0.5868], ["Si", 0.3353, 0.167, 0.5884], ["Si", 0.4942, 0.4982, 0.5913], ["Si", 0.667, 0.8332, 0.5904], ["Si", 0.4999, 0.9981, 0.587], ["Si", 0.6629, 0.3307, 0.5874], ["Si", 0.8353, 0.6682, 0.5898], ["Si", 0.8328, 0.1716, 0.5878], ["C", 0.1662, 0.6683, 0.5736], ["C", 0.3339, 0.0005, 0.5744], ["C", 0.1675, 0.1667, 0.576], ["C", 0.3298, 0.4974, 0.5755], ["C", 0.5004, 0.8314, 0.5756], ["C", 0.4988, 0.3352, 0.5751], ["C", 0.6656, 0.6656, 0.577], ["C", 0.8313, 0.0015, 0.5759], ["C", 0.6654, 0.1661, 0.5741], ["C", 0.8324, 0.4995, 0.576], ["C", 0.0007, 0.8394, 0.5771], ["C", 0.9996, 0.336, 0.5743], ["Si", 0.1664, 0.6667, 0.5339], ["Si", 0.3332, 0.0002, 0.5342], ["Si", 0.1667, 0.1663, 0.5352], ["Si", 0.3326, 0.499, 0.5349], ["Si", 0.5006, 0.833, 0.5347], ["Si", 0.4995, 0.3341, 0.5348], ["Si", 0.6663, 0.6663, 0.5357], ["Si", 0.8329, 0.9998, 0.5352], ["Si", 0.6666, 0.1666, 0.5341], ["Si", 0.833, 0.4999, 0.5349], ["Si", 0.9999, 0.8352, 0.5355], ["Si", 0.0002, 0.3341, 0.5343], ["C", 0.1667, 0.5, 0.5213], ["C", 0.3333, 0.8333, 0.5213], ["C", 0.1667, 1.0, 0.5213], ["C", 0.3333, 0.3333, 0.5213], ["C", 0.5, 0.6667, 0.5213], ["C", 0.5, 0.1667, 0.5213], ["C", 0.6667, 0.5, 0.5213], ["C", 0.8333, 0.8333, 0.5213], ["C", 0.6667, 1.0, 0.5213], ["C", 0.8333, 0.3333, 0.5213], ["C", 0.0, 0.6667, 0.5213], ["C", 0.0, 0.1667, 0.5213], ["Si", 0.1667, 0.5, 0.4806], ["Si", 0.3333, 0.8333, 0.4806], ["Si", 0.1667, 1.0, 0.4806], ["Si", 0.3333, 0.3333, 0.4806], ["Si", 0.5, 0.6667, 0.4806], ["Si", 0.5, 0.1667, 0.4806], ["Si", 0.6667, 0.5, 0.4806], ["Si", 0.8333, 0.8333, 0.4806], ["Si", 0.6667, 1.0, 0.4806], ["Si", 0.8333, 0.3333, 0.4806], ["Si", 0.0, 0.6667, 0.4806], ["Si", 0.0, 0.1667, 0.4806], ["C", 0.1667, 0.6667, 0.4671], ["C", 0.3333, 0.0, 0.4671], ["C", 0.1667, 0.1667, 0.4671], ["C", 0.3333, 0.5, 0.4671], ["C", 0.5, 0.8333, 0.4671], ["C", 0.5, 0.3333, 0.4671], ["C", 0.6667, 0.6667, 0.4671], ["C", 0.8333, 0.0, 0.4671], ["C", 0.6667, 0.1667, 0.4671], ["C", 0.8333, 0.5, 0.4671], ["C", 0.0, 0.8333, 0.4671], ["C", 0.0, 0.3333, 0.4671], ["Si", 0.1667, 0.6667, 0.4265], ["Si", 0.3333, 0.0, 0.4265], ["Si", 0.1667, 0.1667, 0.4265], ["Si", 0.3333, 0.5, 0.4265], ["Si", 0.5, 0.8333, 0.4265], ["Si", 0.5, 0.3333, 0.4265], ["Si", 0.6667, 0.6667, 0.4265], ["Si", 0.8333, 0.0, 0.4265], ["Si", 0.6667, 0.1667, 0.4265], ["Si", 0.8333, 0.5, 0.4265], ["Si", 0.0, 0.8333, 0.4265], ["Si", 0.0, 0.3333, 0.4265], ["C", 1.0, 0.5, 0.4131], ["C", 0.1667, 0.8333, 0.4131], ["C", 0.0, 0.0, 0.4131], ["C", 0.1667, 0.3333, 0.4131], ["C", 0.3333, 0.6667, 0.4131], ["C", 0.3333, 0.1667, 0.4131], ["C", 0.5, 0.5, 0.4131], ["C", 0.6667, 0.8333, 0.4131], ["C", 0.5, 1.0, 0.4131], ["C", 0.6667, 0.3333, 0.4131], ["C", 0.8333, 0.6667, 0.4131], ["C", 0.8333, 0.1667, 0.4131], ["Si", 1.0, 0.5, 0.3724], ["Si", 0.1667, 0.8333, 0.3724], ["Si", 0.0, 0.0, 0.3724], ["Si", 0.1667, 0.3333, 0.3724], ["Si", 0.3333, 0.6667, 0.3724], ["Si", 0.3333, 0.1667, 0.3724], ["Si", 0.5, 0.5, 0.3724], ["Si", 0.6667, 0.8333, 0.3724], ["Si", 0.5, 1.0, 0.3724], ["Si", 0.6667, 0.3333, 0.3724], ["Si", 0.8333, 0.6667, 0.3724], ["Si", 0.8333, 0.1667, 0.3724], ["C", 0.1667, 0.6667, 0.3589], ["C", 0.3333, 0.0, 0.3589], ["C", 0.1667, 0.1667, 0.3589], ["C", 0.3333, 0.5, 0.3589], ["C", 0.5, 0.8333, 0.3589], ["C", 0.5, 0.3333, 0.3589], ["C", 0.6667, 0.6667, 0.3589], ["C", 0.8333, 0.0, 0.3589], ["C", 0.6667, 0.1667, 0.3589], ["C", 0.8333, 0.5, 0.3589], ["C", 0.0, 0.8333, 0.3589], ["C", 0.0, 0.3333, 0.3589], ["H", 0.1667, 0.6667, 0.3359], ["H", 0.3333, 0.0, 0.3359], ["H", 0.1667, 0.1667, 0.3359], ["H", 0.3333, 0.5, 0.3359], ["H", 0.5, 0.8333, 0.3359], ["H", 0.5, 0.3333, 0.3359], ["H", 0.6667, 0.6667, 0.3359], ["H", 0.8333, 0.0, 0.3359], ["H", 0.6667, 0.1667, 0.3359], ["H", 0.8333, 0.5, 0.3359], ["H", 0.0, 0.8333, 0.3359], ["H", 0.0, 0.3333, 0.3359], ["Si", 0.9962, 0.4971, 0.9999], ["Si", 0.1583, 0.8302, 0.9978], ["Si", 0.0023, 0.0074, 0.0005], ["Si", 0.1677, 0.3354, 0.0007], ["Si", 0.3355, 0.6743, 0.9987], ["Si", 0.3292, 0.1679, 0.0003], ["Si", 0.4988, 0.5014, 0.9983], ["Si", 0.6622, 0.8365, 0.9988], ["Si", 0.4992, 0.0049, 0.0027], ["Si", 0.6656, 0.3352, 0.0016], ["Si", 0.8332, 0.6699, 0.9986], ["Si", 0.8322, 0.1684, 0.0012], ["C", 0.1643, 0.6665, 0.0118], ["C", 0.3274, 0.9986, 0.0126], ["C", 0.1673, 0.1702, 0.0152], ["C", 0.3332, 0.5056, 0.0125], ["C", 0.4992, 0.8366, 0.0144], ["C", 0.4979, 0.3333, 0.0132], ["C", 0.6665, 0.6707, 0.012], ["C", 0.831, 0.0003, 0.0126], ["C", 0.6663, 0.1693, 0.0151], ["C", 0.8327, 0.5032, 0.0136], ["C", 0.9982, 0.8365, 0.0129], ["C", 1.0, 0.3341, 0.0141], ["Si", 0.1663, 0.6665, 0.0534], ["Si", 0.3314, 0.9993, 0.0538], ["Si", 0.167, 0.1673, 0.0548], ["Si", 0.3335, 0.5014, 0.0535], ["Si", 0.5, 0.8332, 0.0545], ["Si", 0.4994, 0.3334, 0.054], ["Si", 0.6668, 0.6677, 0.0533], ["Si", 0.8327, 0.9995, 0.0538], ["Si", 0.6668, 0.1672, 0.055], ["Si", 0.8334, 0.5009, 0.0541], ["Si", 0.9998, 0.8338, 0.0537], ["Si", 0.0003, 0.3336, 0.0543], ["C", 0.1667, 0.5, 0.0675], ["C", 0.3333, 0.8333, 0.0675], ["C", 0.1667, 1.0, 0.0675], ["C", 0.3333, 0.3333, 0.0675], ["C", 0.5, 0.6667, 0.0675], ["C", 0.5, 0.1667, 0.0675], ["C", 0.6667, 0.5, 0.0675], ["C", 0.8333, 0.8333, 0.0675], ["C", 0.6667, 1.0, 0.0675], ["C", 0.8333, 0.3333, 0.0675], ["C", 0.0, 0.6667, 0.0675], ["C", 0.0, 0.1667, 0.0675], ["Si", 0.1667, 0.5, 0.1082], ["Si", 0.3333, 0.8333, 0.1082], ["Si", 0.1667, 1.0, 0.1082], ["Si", 0.3333, 0.3333, 0.1082], ["Si", 0.5, 0.6667, 0.1082], ["Si", 0.5, 0.1667, 0.1082], ["Si", 0.6667, 0.5, 0.1082], ["Si", 0.8333, 0.8333, 0.1082], ["Si", 0.6667, 1.0, 0.1082], ["Si", 0.8333, 0.3333, 0.1082], ["Si", 0.0, 0.6667, 0.1082], ["Si", 0.0, 0.1667, 0.1082], ["C", 0.1667, 0.6667, 0.1218], ["C", 0.3333, 0.0, 0.1218], ["C", 0.1667, 0.1667, 0.1218], ["C", 0.3333, 0.5, 0.1218], ["C", 0.5, 0.8333, 0.1218], ["C", 0.5, 0.3333, 0.1218], ["C", 0.6667, 0.6667, 0.1218], ["C", 0.8333, 0.0, 0.1218], ["C", 0.6667, 0.1667, 0.1218], ["C", 0.8333, 0.5, 0.1218], ["C", 0.0, 0.8333, 0.1218], ["C", 0.0, 0.3333, 0.1218], ["Si", 0.1667, 0.6667, 0.1623], ["Si", 0.3333, 0.0, 0.1623], ["Si", 0.1667, 0.1667, 0.1623], ["Si", 0.3333, 0.5, 0.1623], ["Si", 0.5, 0.8333, 0.1623], ["Si", 0.5, 0.3333, 0.1623], ["Si", 0.6667, 0.6667, 0.1623], ["Si", 0.8333, 0.0, 0.1623], ["Si", 0.6667, 0.1667, 0.1623], ["Si", 0.8333, 0.5, 0.1623], ["Si", 0.0, 0.8333, 0.1623], ["Si", 0.0, 0.3333, 0.1623], ["C", 1.0, 0.5, 0.1757], ["C", 0.1667, 0.8333, 0.1757], ["C", 0.0, 0.0, 0.1757], ["C", 0.1667, 0.3333, 0.1757], ["C", 0.3333, 0.6667, 0.1757], ["C", 0.3333, 0.1667, 0.1757], ["C", 0.5, 0.5, 0.1757], ["C", 0.6667, 0.8333, 0.1757], ["C", 0.5, 1.0, 0.1757], ["C", 0.6667, 0.3333, 0.1757], ["C", 0.8333, 0.6667, 0.1757], ["C", 0.8333, 0.1667, 0.1757], ["Si", 1.0, 0.5, 0.2164], ["Si", 0.1667, 0.8333, 0.2164], ["Si", 0.0, 0.0, 0.2164], ["Si", 0.1667, 0.3333, 0.2164], ["Si", 0.3333, 0.6667, 0.2164], ["Si", 0.3333, 0.1667, 0.2164], ["Si", 0.5, 0.5, 0.2164], ["Si", 0.6667, 0.8333, 0.2164], ["Si", 0.5, 1.0, 0.2164], ["Si", 0.6667, 0.3333, 0.2164], ["Si", 0.8333, 0.6667, 0.2164], ["Si", 0.8333, 0.1667, 0.2164], ["C", 0.1667, 0.6667, 0.23], ["C", 0.3333, 0.0, 0.23], ["C", 0.1667, 0.1667, 0.23], ["C", 0.3333, 0.5, 0.23], ["C", 0.5, 0.8333, 0.23], ["C", 0.5, 0.3333, 0.23], ["C", 0.6667, 0.6667, 0.23], ["C", 0.8333, 0.0, 0.23], ["C", 0.6667, 0.1667, 0.23], ["C", 0.8333, 0.5, 0.23], ["C", 0.0, 0.8333, 0.23], ["C", 0.0, 0.3333, 0.23], ["H", 0.1667, 0.6667, 0.253], ["H", 0.3333, 0.0, 0.253], ["H", 0.1667, 0.1667, 0.253], ["H", 0.3333, 0.5, 0.253], ["H", 0.5, 0.8333, 0.253], ["H", 0.5, 0.3333, 0.253], ["H", 0.6667, 0.6667, 0.253], ["H", 0.8333, 0.0, 0.253], ["H", 0.6667, 0.1667, 0.253], ["H", 0.8333, 0.5, 0.253], ["H", 0.0, 0.8333, 0.253], ["H", 0.0, 0.3333, 0.253], ["Si", 0.0323, 0.133, 0.7898], ["Si", 0.4408, 0.4393, 0.7226], ["O", 0.5056, 0.919, 0.9188], ["O", 0.005, 0.037, 0.7607], ["O", 0.4725, 0.4885, 0.6255], ["O", 0.0236, 0.0386, 0.9659], ["O", 0.3089, 0.1639, 0.9647], ["O", 0.019, 0.7345, 0.6726], ["O", 0.1696, 0.3175, 0.9658], ["O", 0.7636, 0.8132, 0.7818], ["O", 0.6803, 0.3257, 0.9663], ["Si", 0.5001, 0.8645, 0.9517], ["O", 0.124, 0.1166, 0.8155], ["Si", 0.6878, 0.2875, 0.7871], ["O", 0.8144, 0.79, 0.668], ["O", 0.5004, 0.497, 0.9648], ["Si", 0.7281, 0.4631, 0.8367], ["O", 0.8452, 0.1933, 0.6226], ["O", 0.8179, 0.0361, 0.6641], ["O", 0.4697, 0.3282, 0.907], ["O", 0.7742, 0.6326, 0.84], ["O", 0.3645, 0.0646, 0.837], ["Ca", 0.7933, 0.3233, 0.6689], ["O", 0.5692, 0.8776, 0.794], ["O", 0.7898, 0.301, 0.9195], ["Si", 0.1458, 0.6689, 0.8302], ["O", 0.3474, 0.4858, 0.9037], ["Ca", 0.5304, 0.185, 0.927], ["Si", 0.9579, 0.1663, 0.644], ["O", 0.4665, 0.7997, 0.8677], ["Si", 0.731, 0.9149, 0.8039], ["Si", 0.1736, 0.6738, 0.6348], ["Si", 0.6667, 0.701, 0.8486], ["O", 0.0247, 0.5293, 0.6233], ["O", 0.7645, 0.8839, 0.7286], ["Si", 0.8716, 0.8681, 0.7525], ["O", 0.3637, 0.4256, 0.693], ["O", 0.5261, 0.6029, 0.8293], ["Ca", 0.0191, 0.6169, 0.7571], ["Si", 0.3222, 0.3259, 0.8989], ["O", 0.5248, 0.1797, 0.6688], ["O", 0.5031, 0.0051, 0.9671], ["O", 0.1852, 0.1982, 0.9175], ["O", 0.9728, 0.6356, 0.9156], ["O", 0.1183, 0.7948, 0.8449], ["O", 0.1215, 0.0152, 0.8649], ["Ca", 0.5174, 0.3911, 0.6635], ["O", 0.1958, 0.6491, 0.6685], ["O", 0.9882, 0.0396, 0.626], ["O", 0.3101, 0.6593, 0.6222], ["O", 0.3079, 0.9267, 0.8861], ["Si", 0.1247, 0.1619, 0.8504], ["O", 0.0113, 0.2863, 0.6703], ["Ca", 0.5793, 0.5751, 0.923], ["O", 0.1823, 0.8202, 0.6228], ["Si", 0.7236, 0.8657, 0.6584], ["Si", 0.2374, 0.4524, 0.7653], ["O", 0.5001, 0.0085, 0.6223], ["O", 0.6369, 0.1784, 0.8157], ["O", 0.8471, 0.4343, 0.8502], ["Si", 0.0911, 0.6644, 0.6931], ["O", 0.5597, 0.6146, 0.7288], ["O", 0.8276, 0.1837, 0.9663], ["O", 0.3576, 0.6014, 0.7828], ["Si", 0.4989, 0.1479, 0.6359], ["O", 0.133, 0.8102, 0.963], ["O", 0.569, 0.0929, 0.8722], ["O", 0.6992, 0.4391, 0.8008], ["O", 0.9211, 0.7551, 0.747], ["O", 0.3263, 0.8294, 0.7664], ["O", 0.8621, 0.0827, 0.7991], ["O", 0.9745, 0.5163, 0.7072], ["O", 0.9708, 0.4682, 0.9648], ["O", 0.8421, 0.3275, 0.7746], ["O", 0.5719, 0.333, 0.849], ["O", 0.6629, 0.8307, 0.6255], ["Si", 0.1677, 0.1749, 0.9517], ["O", 0.8538, 0.67, 0.6241], ["Ca", 0.3472, 0.5667, 0.8603], ["O", 0.6387, 0.8488, 0.9631], ["O", 0.7507, 0.511, 0.6701], ["Ca", 0.9561, 0.3448, 0.822], ["Ca", 0.9726, 0.4578, 0.8915], ["O", 0.0494, 0.5894, 0.8029], ["Si", 0.5556, 0.2091, 0.7288], ["O", 0.4832, 0.8206, 0.7271], ["Ca", 0.9312, 0.3012, 0.7275], ["Si", 0.4633, 0.9222, 0.8847], ["Si", 0.9905, 0.7512, 0.9405], ["Ca", 0.2493, 0.4619, 0.6584], ["O", 0.9879, 0.8772, 0.9232], ["O", 0.1153, 0.3102, 0.7844], ["O", 0.1488, 0.4873, 0.7432], ["Si", 0.3948, 0.7703, 0.7907], ["O", 0.8471, 0.6726, 0.9635], ["O", 0.1315, 0.3082, 0.6233], ["O", 0.2782, 0.2908, 0.8639], ["O", 0.0073, 0.21, 0.8535], ["O", 0.642, 0.301, 0.6225], ["Si", 0.3648, 0.872, 0.7323], ["Ca", 0.9293, 0.7817, 0.8821], ["Si", 0.2331, 0.9548, 0.858], ["O", 0.4242, 0.0398, 0.725], ["O", 0.2067, 0.7756, 0.717], ["Si", 0.8256, 0.3241, 0.9525], ["O", 0.3494, 0.3983, 0.7532], ["O", 0.7465, 0.8678, 0.8358], ["Si", 0.8562, 0.6709, 0.6592], ["O", 0.3595, 0.7147, 0.9635], ["O", 0.679, 0.7043, 0.8825], ["O", 0.3585, 0.1586, 0.6236], ["O", 0.5593, 0.2265, 0.764], ["O", 0.5884, 0.7872, 0.6814], ["Ca", 0.5773, 0.5645, 0.7849], ["O", 0.1334, 0.5496, 0.853], ["Si", 0.6013, 0.7776, 0.7159], ["O", 0.5132, 0.336, 0.7198], ["O", 0.3166, 0.7636, 0.8201], ["O", 0.7052, 0.2397, 0.7154], ["Si", 0.5372, 0.1669, 0.8441]]}, "structure_after_r2scan": {"lattice_angstrom": [[9.228, 5.328, 0.0], [-9.228, 5.328, 0.0], [0.0, 0.0, 46.539]], "sites_fractional": [["Si", 0.0023, 0.5006, 0.5878], ["Si", 0.1694, 0.8333, 0.5879], ["Si", 0.9997, 0.0072, 0.5911], ["Si", 0.1621, 0.3286, 0.5889], ["Si", 0.3323, 0.6631, 0.5866], ["Si", 0.3365, 0.1655, 0.5885], ["Si", 0.4949, 0.4971, 0.5911], ["Si", 0.669, 0.8319, 0.5905], ["Si", 0.5007, 0.9965, 0.587], ["Si", 0.6639, 0.3295, 0.5875], ["Si", 0.8367, 0.6666, 0.5901], ["Si", 0.8338, 0.1702, 0.588], ["C", 0.1667, 0.6667, 0.5737], ["C", 0.3341, 0.9985, 0.5746], ["C", 0.1689, 0.1654, 0.576], ["C", 0.3306, 0.4963, 0.5754], ["C", 0.5019, 0.8303, 0.5758], ["C", 0.4997, 0.334, 0.5753], ["C", 0.6673, 0.6645, 0.5772], ["C", 0.8322, 0.0005, 0.576], ["C", 0.6665, 0.165, 0.5743], ["C", 0.8331, 0.4983, 0.5762], ["C", 0.0016, 0.8374, 0.5773], ["C", 0.0001, 0.3344, 0.5745], ["Si", 0.1664, 0.6664, 0.534], ["Si", 0.333, 0.9997, 0.5344], ["Si", 0.1671, 0.1662, 0.5351], ["Si", 0.3326, 0.4986, 0.5349], ["Si", 0.5009, 0.8329, 0.5348], ["Si", 0.4997, 0.3339, 0.5349], ["Si", 0.6667, 0.666, 0.5358], ["Si", 0.833, 0.9996, 0.5352], ["Si", 0.6669, 0.1663, 0.5342], ["Si", 0.833, 0.4995, 0.535], ["Si", 0.0002, 0.8349, 0.5356], ["Si", 0.0002, 0.3339, 0.5344], ["C", 0.1667, 0.5, 0.5213], ["C", 0.3333, 0.8333, 0.5213], ["C", 0.1667, 1.0, 0.5213], ["C", 0.3333, 0.3333, 0.5213], ["C", 0.5, 0.6667, 0.5213], ["C", 0.5, 0.1667, 0.5213], ["C", 0.6667, 0.5, 0.5213], ["C", 0.8333, 0.8333, 0.5213], ["C", 0.6667, 1.0, 0.5213], ["C", 0.8333, 0.3333, 0.5213], ["C", 0.0, 0.6667, 0.5213], ["C", 0.0, 0.1667, 0.5213], ["Si", 0.1667, 0.5, 0.4806], ["Si", 0.3333, 0.8333, 0.4806], ["Si", 0.1667, 1.0, 0.4806], ["Si", 0.3333, 0.3333, 0.4806], ["Si", 0.5, 0.6667, 0.4806], ["Si", 0.5, 0.1667, 0.4806], ["Si", 0.6667, 0.5, 0.4806], ["Si", 0.8333, 0.8333, 0.4806], ["Si", 0.6667, 1.0, 0.4806], ["Si", 0.8333, 0.3333, 0.4806], ["Si", 0.0, 0.6667, 0.4806], ["Si", 0.0, 0.1667, 0.4806], ["C", 0.1667, 0.6667, 0.4671], ["C", 0.3333, 0.0, 0.4671], ["C", 0.1667, 0.1667, 0.4671], ["C", 0.3333, 0.5, 0.4671], ["C", 0.5, 0.8333, 0.4671], ["C", 0.5, 0.3333, 0.4671], ["C", 0.6667, 0.6667, 0.4671], ["C", 0.8333, 0.0, 0.4671], ["C", 0.6667, 0.1667, 0.4671], ["C", 0.8333, 0.5, 0.4671], ["C", 0.0, 0.8333, 0.4671], ["C", 0.0, 0.3333, 0.4671], ["Si", 0.1667, 0.6667, 0.4265], ["Si", 0.3333, 0.0, 0.4265], ["Si", 0.1667, 0.1667, 0.4265], ["Si", 0.3333, 0.5, 0.4265], ["Si", 0.5, 0.8333, 0.4265], ["Si", 0.5, 0.3333, 0.4265], ["Si", 0.6667, 0.6667, 0.4265], ["Si", 0.8333, 0.0, 0.4265], ["Si", 0.6667, 0.1667, 0.4265], ["Si", 0.8333, 0.5, 0.4265], ["Si", 0.0, 0.8333, 0.4265], ["Si", 0.0, 0.3333, 0.4265], ["C", 1.0, 0.5, 0.4131], ["C", 0.1667, 0.8333, 0.4131], ["C", 0.0, 0.0, 0.4131], ["C", 0.1667, 0.3333, 0.4131], ["C", 0.3333, 0.6667, 0.4131], ["C", 0.3333, 0.1667, 0.4131], ["C", 0.5, 0.5, 0.4131], ["C", 0.6667, 0.8333, 0.4131], ["C", 0.5, 1.0, 0.4131], ["C", 0.6667, 0.3333, 0.4131], ["C", 0.8333, 0.6667, 0.4131], ["C", 0.8333, 0.1667, 0.4131], ["Si", 1.0, 0.5, 0.3724], ["Si", 0.1667, 0.8333, 0.3724], ["Si", 0.0, 0.0, 0.3724], ["Si", 0.1667, 0.3333, 0.3724], ["Si", 0.3333, 0.6667, 0.3724], ["Si", 0.3333, 0.1667, 0.3724], ["Si", 0.5, 0.5, 0.3724], ["Si", 0.6667, 0.8333, 0.3724], ["Si", 0.5, 1.0, 0.3724], ["Si", 0.6667, 0.3333, 0.3724], ["Si", 0.8333, 0.6667, 0.3724], ["Si", 0.8333, 0.1667, 0.3724], ["C", 0.1667, 0.6667, 0.3589], ["C", 0.3333, 0.0, 0.3589], ["C", 0.1667, 0.1667, 0.3589], ["C", 0.3333, 0.5, 0.3589], ["C", 0.5, 0.8333, 0.3589], ["C", 0.5, 0.3333, 0.3589], ["C", 0.6667, 0.6667, 0.3589], ["C", 0.8333, 0.0, 0.3589], ["C", 0.6667, 0.1667, 0.3589], ["C", 0.8333, 0.5, 0.3589], ["C", 0.0, 0.8333, 0.3589], ["C", 0.0, 0.3333, 0.3589], ["H", 0.1667, 0.6667, 0.3359], ["H", 0.3333, 0.0, 0.3359], ["H", 0.1667, 0.1667, 0.3359], ["H", 0.3333, 0.5, 0.3359], ["H", 0.5, 0.8333, 0.3359], ["H", 0.5, 0.3333, 0.3359], ["H", 0.6667, 0.6667, 0.3359], ["H", 0.8333, 0.0, 0.3359], ["H", 0.6667, 0.1667, 0.3359], ["H", 0.8333, 0.5, 0.3359], ["H", 0.0, 0.8333, 0.3359], ["H", 0.0, 0.3333, 0.3359], ["Si", 0.9968, 0.4959, 0.0003], ["Si", 0.1591, 0.8291, 0.998], ["Si", 0.0028, 0.0056, 0.0006], ["Si", 0.168, 0.3336, 0.0006], ["Si", 0.3357, 0.6715, 0.999], ["Si", 0.3302, 0.1667, 0.0005], ["Si", 0.5, 0.5007, 0.9983], ["Si", 0.6639, 0.8345, 0.9995], ["Si", 0.4994, 0.0021, 0.0025], ["Si", 0.6658, 0.3333, 0.0014], ["Si", 0.8337, 0.668, 0.9988], ["Si", 0.8328, 0.1673, 0.0013], ["C", 0.165, 0.6655, 0.0118], ["C", 0.3287, 0.9975, 0.0125], ["C", 0.1678, 0.1688, 0.0152], ["C", 0.3336, 0.5035, 0.0124], ["C", 0.4996, 0.8347, 0.0145], ["C", 0.4988, 0.3325, 0.013], ["C", 0.6675, 0.6689, 0.0122], ["C", 0.8321, 0.9997, 0.0127], ["C", 0.666, 0.1673, 0.0149], ["C", 0.8327, 0.5014, 0.0136], ["C", 0.9987, 0.8351, 0.013], ["C", 0.001, 0.333, 0.0141], ["Si", 0.1663, 0.6661, 0.0534], ["Si", 0.3316, 0.9991, 0.0538], ["Si", 0.1671, 0.1671, 0.0547], ["Si", 0.3334, 0.5009, 0.0534], ["Si", 0.4999, 0.8329, 0.0545], ["Si", 0.4996, 0.3332, 0.0538], ["Si", 0.6671, 0.6673, 0.0533], ["Si", 0.8329, 0.9995, 0.0539], ["Si", 0.6665, 0.1667, 0.0548], ["Si", 0.8332, 0.5005, 0.054], ["Si", 0.9997, 0.8336, 0.0537], ["Si", 0.0006, 0.3334, 0.0543], ["C", 0.1667, 0.5, 0.0675], ["C", 0.3333, 0.8333, 0.0675], ["C", 0.1667, 1.0, 0.0675], ["C", 0.3333, 0.3333, 0.0675], ["C", 0.5, 0.6667, 0.0675], ["C", 0.5, 0.1667, 0.0675], ["C", 0.6667, 0.5, 0.0675], ["C", 0.8333, 0.8333, 0.0675], ["C", 0.6667, 1.0, 0.0675], ["C", 0.8333, 0.3333, 0.0675], ["C", 0.0, 0.6667, 0.0675], ["C", 0.0, 0.1667, 0.0675], ["Si", 0.1667, 0.5, 0.1082], ["Si", 0.3333, 0.8333, 0.1082], ["Si", 0.1667, 1.0, 0.1082], ["Si", 0.3333, 0.3333, 0.1082], ["Si", 0.5, 0.6667, 0.1082], ["Si", 0.5, 0.1667, 0.1082], ["Si", 0.6667, 0.5, 0.1082], ["Si", 0.8333, 0.8333, 0.1082], ["Si", 0.6667, 1.0, 0.1082], ["Si", 0.8333, 0.3333, 0.1082], ["Si", 0.0, 0.6667, 0.1082], ["Si", 0.0, 0.1667, 0.1082], ["C", 0.1667, 0.6667, 0.1218], ["C", 0.3333, 0.0, 0.1218], ["C", 0.1667, 0.1667, 0.1218], ["C", 0.3333, 0.5, 0.1218], ["C", 0.5, 0.8333, 0.1218], ["C", 0.5, 0.3333, 0.1218], ["C", 0.6667, 0.6667, 0.1218], ["C", 0.8333, 0.0, 0.1218], ["C", 0.6667, 0.1667, 0.1218], ["C", 0.8333, 0.5, 0.1218], ["C", 0.0, 0.8333, 0.1218], ["C", 0.0, 0.3333, 0.1218], ["Si", 0.1667, 0.6667, 0.1623], ["Si", 0.3333, 0.0, 0.1623], ["Si", 0.1667, 0.1667, 0.1623], ["Si", 0.3333, 0.5, 0.1623], ["Si", 0.5, 0.8333, 0.1623], ["Si", 0.5, 0.3333, 0.1623], ["Si", 0.6667, 0.6667, 0.1623], ["Si", 0.8333, 0.0, 0.1623], ["Si", 0.6667, 0.1667, 0.1623], ["Si", 0.8333, 0.5, 0.1623], ["Si", 0.0, 0.8333, 0.1623], ["Si", 0.0, 0.3333, 0.1623], ["C", 1.0, 0.5, 0.1757], ["C", 0.1667, 0.8333, 0.1757], ["C", 0.0, 0.0, 0.1757], ["C", 0.1667, 0.3333, 0.1757], ["C", 0.3333, 0.6667, 0.1757], ["C", 0.3333, 0.1667, 0.1757], ["C", 0.5, 0.5, 0.1757], ["C", 0.6667, 0.8333, 0.1757], ["C", 0.5, 1.0, 0.1757], ["C", 0.6667, 0.3333, 0.1757], ["C", 0.8333, 0.6667, 0.1757], ["C", 0.8333, 0.1667, 0.1757], ["Si", 1.0, 0.5, 0.2164], ["Si", 0.1667, 0.8333, 0.2164], ["Si", 0.0, 0.0, 0.2164], ["Si", 0.1667, 0.3333, 0.2164], ["Si", 0.3333, 0.6667, 0.2164], ["Si", 0.3333, 0.1667, 0.2164], ["Si", 0.5, 0.5, 0.2164], ["Si", 0.6667, 0.8333, 0.2164], ["Si", 0.5, 1.0, 0.2164], ["Si", 0.6667, 0.3333, 0.2164], ["Si", 0.8333, 0.6667, 0.2164], ["Si", 0.8333, 0.1667, 0.2164], ["C", 0.1667, 0.6667, 0.23], ["C", 0.3333, 0.0, 0.23], ["C", 0.1667, 0.1667, 0.23], ["C", 0.3333, 0.5, 0.23], ["C", 0.5, 0.8333, 0.23], ["C", 0.5, 0.3333, 0.23], ["C", 0.6667, 0.6667, 0.23], ["C", 0.8333, 0.0, 0.23], ["C", 0.6667, 0.1667, 0.23], ["C", 0.8333, 0.5, 0.23], ["C", 0.0, 0.8333, 0.23], ["C", 0.0, 0.3333, 0.23], ["H", 0.1667, 0.6667, 0.253], ["H", 0.3333, 0.0, 0.253], ["H", 0.1667, 0.1667, 0.253], ["H", 0.3333, 0.5, 0.253], ["H", 0.5, 0.8333, 0.253], ["H", 0.5, 0.3333, 0.253], ["H", 0.6667, 0.6667, 0.253], ["H", 0.8333, 0.0, 0.253], ["H", 0.6667, 0.1667, 0.253], ["H", 0.8333, 0.5, 0.253], ["H", 0.0, 0.8333, 0.253], ["H", 0.0, 0.3333, 0.253], ["Si", 0.0454, 0.1082, 0.7892], ["Si", 0.449, 0.4184, 0.7214], ["O", 0.5161, 0.9101, 0.919], ["O", 0.0181, 0.0097, 0.7605], ["O", 0.4719, 0.4868, 0.6253], ["O", 0.0243, 0.0359, 0.966], ["O", 0.3097, 0.1618, 0.965], ["O", 0.0274, 0.7267, 0.6736], ["O", 0.1695, 0.3141, 0.9655], ["O", 0.7778, 0.7862, 0.7816], ["O", 0.6813, 0.3233, 0.9658], ["Si", 0.5036, 0.8558, 0.952], ["O", 0.139, 0.0926, 0.8147], ["Si", 0.7016, 0.267, 0.7862], ["O", 0.836, 0.7985, 0.6674], ["O", 0.5039, 0.4991, 0.9647], ["Si", 0.7422, 0.4409, 0.8361], ["O", 0.848, 0.1911, 0.6231], ["O", 0.8237, 0.0343, 0.6645], ["O", 0.4707, 0.3005, 0.907], ["O", 0.7885, 0.6097, 0.8402], ["O", 0.3779, 0.0425, 0.8359], ["Ca", 0.7976, 0.3215, 0.6676], ["O", 0.5827, 0.8493, 0.7942], ["O", 0.7969, 0.3018, 0.9193], ["Si", 0.1592, 0.6455, 0.8299], ["O", 0.3621, 0.4692, 0.9031], ["Ca", 0.5369, 0.1635, 0.9273], ["Si", 0.964, 0.1643, 0.6436], ["O", 0.4832, 0.7833, 0.8685], ["Si", 0.7454, 0.8885, 0.8036], ["Si", 0.1757, 0.6695, 0.6349], ["Si", 0.6776, 0.674, 0.8479], ["O", 0.026, 0.5253, 0.6236], ["O", 0.7747, 0.8617, 0.7291], ["Si", 0.8835, 0.842, 0.7521], ["O", 0.3692, 0.4087, 0.6923], ["O", 0.5379, 0.5786, 0.8282], ["Ca", 0.006, 0.5683, 0.7572], ["Si", 0.328, 0.3065, 0.8985], ["O", 0.5295, 0.1765, 0.6689], ["O", 0.5029, 0.9967, 0.9668], ["O", 0.1865, 0.1887, 0.9175], ["O", 0.9758, 0.6343, 0.9157], ["O", 0.1327, 0.7732, 0.844], ["O", 0.1369, 0.9948, 0.8642], ["Ca", 0.5271, 0.3903, 0.6616], ["O", 0.2023, 0.6424, 0.6682], ["O", 0.9913, 0.0369, 0.6258], ["O", 0.3119, 0.656, 0.622], ["O", 0.3211, 0.9087, 0.8854], ["Si", 0.1377, 0.1393, 0.8493], ["O", 0.0205, 0.2809, 0.6707], ["Ca", 0.5915, 0.5483, 0.9229], ["O", 0.1832, 0.8159, 0.6232], ["Si", 0.7347, 0.8638, 0.6583], ["Si", 0.2447, 0.4273, 0.7645], ["O", 0.5019, 0.0062, 0.6224], ["O", 0.6483, 0.157, 0.8146], ["O", 0.8589, 0.4092, 0.8497], ["Si", 0.0994, 0.6541, 0.6937], ["O", 0.5701, 0.5932, 0.7276], ["O", 0.8285, 0.1834, 0.9664], ["O", 0.3658, 0.5774, 0.7815], ["Si", 0.5001, 0.1442, 0.6361], ["O", 0.1339, 0.8092, 0.9631], ["O", 0.5834, 0.0751, 0.8713], ["O", 0.7144, 0.4194, 0.8002], ["O", 0.9288, 0.7263, 0.7457], ["O", 0.3462, 0.8166, 0.7673], ["O", 0.8751, 0.0564, 0.7985], ["O", 0.9834, 0.5016, 0.7063], ["O", 0.9722, 0.468, 0.965], ["O", 0.8565, 0.3068, 0.7742], ["O", 0.5844, 0.3121, 0.8481], ["O", 0.6695, 0.8285, 0.6258], ["Si", 0.1687, 0.1714, 0.9518], ["O", 0.8576, 0.6657, 0.6245], ["Ca", 0.3626, 0.552, 0.8602], ["O", 0.6425, 0.8452, 0.964], ["O", 0.7576, 0.5124, 0.671], ["Ca", 0.9684, 0.3196, 0.8221], ["Ca", 0.983, 0.4579, 0.8922], ["O", 0.0651, 0.5648, 0.8025], ["Si", 0.5685, 0.1921, 0.7273], ["O", 0.4918, 0.7961, 0.7275], ["Ca", 0.9503, 0.2778, 0.7203], ["Si", 0.4778, 0.907, 0.8845], ["Si", 0.9914, 0.749, 0.9408], ["Ca", 0.2636, 0.4616, 0.6574], ["O", 0.9865, 0.8733, 0.9233], ["O", 0.1302, 0.2865, 0.7846], ["O", 0.1522, 0.4561, 0.7422], ["Si", 0.4077, 0.7467, 0.7905], ["O", 0.8478, 0.6693, 0.9635], ["O", 0.1327, 0.306, 0.6234], ["O", 0.2876, 0.2705, 0.8634], ["O", 0.0152, 0.1796, 0.852], ["O", 0.643, 0.2994, 0.6228], ["Si", 0.3772, 0.8531, 0.7329], ["Ca", 0.9362, 0.7812, 0.8823], ["Si", 0.2466, 0.9328, 0.8568], ["O", 0.4407, 0.0206, 0.7244], ["O", 0.2178, 0.758, 0.7179], ["Si", 0.8288, 0.3244, 0.9525], ["O", 0.358, 0.3755, 0.7519], ["O", 0.762, 0.8421, 0.8356], ["Si", 0.8668, 0.6708, 0.6596], ["O", 0.3602, 0.7091, 0.9636], ["O", 0.6822, 0.6751, 0.8818], ["O", 0.3613, 0.1577, 0.6239], ["O", 0.5755, 0.2123, 0.7626], ["O", 0.6013, 0.7743, 0.6814], ["Ca", 0.5841, 0.5373, 0.7837], ["O", 0.145, 0.5291, 0.8537], ["Si", 0.6124, 0.7579, 0.7158], ["O", 0.5221, 0.3165, 0.7188], ["O", 0.3314, 0.7352, 0.8205], ["O", 0.7194, 0.2267, 0.7137], ["Si", 0.5502, 0.1464, 0.8431]]}, "definitions": "The barrier for holes is the channel's valence edge less the insulator's, and that for electrons is the insulator's conduction edge less the channel's. By our own rule, the glass's valence edge passes over one filled level for every 20 anions, which in oxides usually puts it 0.2 to 0.7 eV under the highest, and with nitrogen can put it further. Its conduction edge passes over up to as many empty levels that are spread over fewer than ten atoms.", "run_times": ["r²SCAN and HSE06 on the channel's crystal (8 atoms): 8 s on 16 vCPUs (Intel Xeon).", "melt, quench and vibrations of the glass with PET-MAD, 6 runs (116 atoms): 2,373 to 3,043 s each on 4 vCPUs (AMD EPYC).", "r²SCAN relaxation of the glass in the DFT code, 6 runs (116 atoms): 282 to 1,093 s each on 16 vCPUs (AMD EPYC, Intel Xeon).", "levels of the glass in the DFT code, once with HSE06 and twice with dielectric-dependent PBE0, 6 runs (116 atoms): 269 to 482 s each on 16 vCPUs (AMD EPYC, Intel Xeon).", "melt and quench of the insulator on the channel with PET-MAD, 10 runs (288 atoms): 1,210 to 2,579 s each on 16 vCPUs (AMD EPYC).", "r²SCAN relaxation of the stack in the DFT code, 10 runs (384 atoms): 180 to 363 s each on 16 vCPUs (AMD EPYC, Intel Xeon)."]}